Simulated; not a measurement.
{"formula": "Au4Zn", "space_group": "I4/m", "property": "orbital make-up of the electronic states", "method": {"name": "r²SCAN, with Löwdin's projections of the states", "program": "our DFT code", "known_error": "In our tests on 61 crystals, our DFT code and VASP agreed within 0.05 eV on a centre and 1 point on a share nine times in ten, but another choice of orbitals often changes a share by 10 to 60% of itself, and typically moves a centre by 0.1 eV, or by 0.3 for an early metal's d and 0.7 for a metal's p."}, "notes": ["Our DFT code projects the states on free atoms' orbitals, made orthogonal by Löwdin's method, and our own script averages over energy, so counts and shares are approximate.", "A shell's centre is the mean energy of the middle 80% of its filled states, over all its element's atoms, and its marks are the means around their 10% and 90% points. Its count includes its share of the bonds, so a formally empty shell has one too.", "In our tests against measurement (in arXiv:1505.05245 and arXiv:2007.11150), r²SCAN put the d states of Zn and Cd 1.6 to 3.2 eV too high.", "Energies are from the Fermi level, and states are counted down to −12 eV, or −17 for Zn 3d. A shell may have gaps between its marks, so its centre is a mean and needn't be a level. Weight in a distant band can pull a mark far out, and the centre too.", "Densities of states are of both spins, and are converged to about 5%, except beside narrow peaks and in dips. Those at the Fermi level are averaged over about 0.1 eV, so beside a steep edge they take in its tail.", "These states are calculated without spin–orbit coupling, which would split Au 5d."], "caution": "Some of these results are doubtful; see the notes after them.", "structure": {"cell": {"a": 6.495, "c": 3.998}, "sites": [["Au", "8h", 0.2057, 0.4002, 0], ["Zn", "2a", 0, 0, 0]], "relaxed_in": "r²SCAN", "starting_structure": "a guess, made by putting other elements into a known structure and scaling its cell"}, "values": {"filled_shells": {"Au 5d": {"electrons_per_atom": 9.8, "centre_eV": -4.57, "lower_mark_eV": -6.6, "upper_mark_eV": -2.6}, "Zn 3d": {"electrons_per_atom": 10.0, "centre_eV": -7.77, "lower_mark_eV": -8.0, "upper_mark_eV": -6.8}}, "states_at_the_fermi_level_per_eV_per_atom": 0.27, "mean_states_per_eV_per_atom_in_ranges_from_the_fermi_level": {"−1.5 to 0 eV": 0.28, "−0.3 to 0 eV": 0.28, "0 to 0.3 eV": 0.28, "0 to 1.5 eV": 0.25}, "shares_at_the_fermi_level_percent": {"Au 5d": 23, "the rest": 77}, "states_at_the_fermi_level_per_eV_per_atom_of_its_element": {"Au 5d": 0.077, "Zn 3d": 0.006}}, "ground_state": {"method": "r²SCAN", "program": "our DFT code", "energy_above_hull_meV_per_atom": 25, "magnetic_order": "none"}, "notes_on_the_results": {"notes": ["Within 1.5 eV of the Fermi level the density of states, per eV and atom and averaged over about 0.1 eV, is highest (0.30) at the lower end of that range. Within 1.5 eV of the Fermi level it is lowest (0.20) at +1.30 eV.", "The rest of the states lies in shells that aren't named, such as most elements' outer s, or in no orbital, as between the atoms. At the Fermi level it is so large that the named shells are a poor description. Most metals' empty p shells aren't projected on, so their neighbours' counts and shares take in part of that weight."]}, "run_times": {"this_property": ["Our DFT code, r²SCAN single point with density of states (5 atoms, 10×10×10 k-mesh, 19×19×19 k-mesh for the density of states): 32 s on 16 vCPUs (Intel Xeon)."]}}